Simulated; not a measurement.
{"formula": "Sc3Zn4Ge4", "space_group": "C2/m", "property": "relaxed structure and formation energy", "method": {"name": "r²SCAN", "program": "dft", "known_error": "On alloys and other crystals with few anions or none in our tests, it missed measured formation enthalpies by 0.05 eV per atom and volumes by 1.5% on average. Its competing phases and elements may have used any of our builds. Put on one zero, their energies agreed within 0.13 meV per atom in nine of ten, but about one magnetic run in fifty ended in another state."}, "notes": ["DFT took every step of the relaxation. No distortion of lower symmetry was looked for, except any that an order of spins or orbitals brings, so the crystal may be unstable against one.", "The hull is built from a list of measured and predicted phases of these elements, in the same method. Most of those were relaxed by a learned potential and then loosely by DFT, which in a few left the potential's cell as it was.", "In our tests the cohesive energies of 22 transition metals missed by 0.4 eV per atom on average, and a compound carries its elements' errors in proportion.", "The states at the Fermi level are averaged over about 0.1 eV.", "A label such as Sc1 counts that element's sites, in the structure's order.", "The formation energy is relative to hcp Sc (ferromagnetic in r²SCAN, unlike the real metal; the moments lower that metal by about 40 meV per Sc atom), hcp Zn and diamond Ge.", "Our list of phases has no other structure of this formula, so none was compared."], "caution": "Some of these results are doubtful; see the notes after them.", "structure": {"cell": {"a": 14.912, "b": 4.002, "c": 6.823, "beta": 110.06}, "sites": [["Sc", "2a", 0, 0, 0], ["Sc", "4i", 0.1236, 0, 0.601], ["Zn", "4i", 0.3341, 0, 0.6586], ["Zn", "4i", 0.3455, 0, 0.0464], ["Ge", "4i", 0.2182, 0, 0.209], ["Ge", "4i", 0.4976, 0, 0.6849]], "relaxed_in": "r²SCAN", "before_relaxation": {"source": "a calculated one from the Alexandria database", "space_group": "P-1", "cell": {"a": 4.049, "b": 6.838, "c": 7.752, "alpha": 70.64, "beta": 75.56, "gamma": 89.28}, "sites": [["Sc", "1a", 0, 0, 0], ["Sc", "2i", 0.1102, 0.6113, 0.7631], ["Zn", "2i", 0.3329, 0.6263, 0.3627], ["Zn", "2i", 0.3623, 0.0463, 0.2936], ["Ge", "2i", 0.202, 0.1913, 0.5666], ["Ge", "2i", 0.4889, 0.6815, 0.0223]]}}, "values": {"formation_energy_eV_per_atom": -0.42, "energy_above_hull_meV_per_atom": 93, "cohesive_energy_eV_per_atom": 3.46, "band_gap_eV": 0.0, "states_at_fermi_level_per_eV_per_atom": 0.29, "unenhanced_sommerfeld_coefficient_mJ_per_K2_per_mol_of_atoms": 0.69, "density_g_per_cm3": 5.96, "volume_Å3_per_atom": 17.39, "magnetic_order": "none", "dimensions_of_bonding": 3, "is_polar": false, "nearest_neighbours_Å": {"Zn–Ge": 2.38, "Sc–Zn": 2.88, "Sc–Ge": 2.93}, "neighbours": {"Sc1": "6 Ge (4 at 2.93 and 2 at 3.07 Å) and 4 Zn at 3.15 Å", "Sc2": "5 Zn (2 at 2.88, 1 at 3.03 and 2 at 3.04 Å), 6 Ge (2 at 2.93, 2 at 2.94 and 2 at 3.03 Å) and 1 Sc at 3.46 Å [1 more Ge at 3.43 Å]", "Zn1": "4 Ge (1 at 2.38, 2 at 2.43 and 1 at 2.96 Å), 1 Zn at 2.59 Å and 3 Sc (2 at 2.88 and 1 at 3.03 Å)", "Zn2": "4 Ge (1 at 2.43, 1 at 2.51 and 2 at 2.61 Å), 1 Zn at 2.59 Å and 4 Sc (2 at 3.04 and 2 at 3.15 Å)", "Ge1": "6 Zn (5 at 2.43 to 2.61 and 1 at 2.96 Å) and 3 Sc (2 at 3.03 and 1 at 3.07 Å)", "Ge2": "2 Zn at 2.38 and 2.43 Å, 1 Ge at 2.55 Å and 6 Sc (4 at 2.93 and 2 at 2.94 Å)"}, "lowest_mixture_of_other_formulas": [{"formula": "ScZnGe", "space_group": "P6_3/mmc", "share_of_atoms": 0.793, "formation_energy_eV_per_atom": -0.625, "structure_is_by_analogy": true}, {"formula": "ScZn12", "space_group": "I4/mmm", "share_of_atoms": 0.107, "formation_energy_eV_per_atom": -0.163, "structure_is_from": "the Materials Project"}, {"formula": "Ge", "share_of_atoms": 0.099}], "energy_above_that_mixture_meV_per_atom": 93}, "notes_on_the_results": {"notes": ["The crystal's relaxation began in space group P-1 with 11 atoms in the primitive cell, and ended within 0.03 Å of the higher symmetry of space group C2/m.", "Started from a learned potential's guess instead, DFT relaxes the crystal into another form, which isn't clearly lower.", "No lower state came from starting with parallel or opposed spins."]}, "run_times": {"relaxation_and_ground_state": ["The learned potential PET-MAD, first guess at the structure, which DFT may not use (11 atoms): 13 s on 4 vCPUs (Intel Xeon).", "r²SCAN single point, 2 runs (11 atoms, 54 k-points, spin-polarised): 17 to 26 s each on 4 vCPUs.", "r²SCAN single point, 23 runs (light settings): from 6 s (11 atoms, 210 k-points) to 30 s (22 atoms, 96 k-points, spin-polarised) on 16 vCPUs (AMD EPYC), summing to 6.4 min.", "r²SCAN relaxation, 6 runs (11 atoms): from 17 s (96 k-points, 7 steps) to 43 s (504 k-points, 4 steps) on 16 vCPUs (AMD EPYC), summing to 3.2 min.", "r²SCAN single point with band energies (11 atoms, 250 k-points, bands at 594 k-points): 24 s on 16 vCPUs (AMD EPYC).", "Together these used 2.7 vCPU-hours."]}}